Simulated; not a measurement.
{"formula": "Nb5Ge3", "space_group": "I4/mcm", "property": "vacancy", "of": {"defect": "Nb vacancy", "site": ["Nb", "4c", 0, 0, 0], "charge": 0}, "method": {"name": "r²SCAN supercell, relaxed in a fixed cell", "program": "dft", "known_error": "In 25 pure metals the vacancy's energy was 0.3 eV from the measured one on average and up to 1.1 eV off; no alloy or metallic compound was checked, and of magnetic compounds only two oxides, whose O vacancies were 0.3 and 0.9 eV too high."}, "notes": ["It is in a supercell of 64 atoms that repeats every 9.5 Å.", "In the compound the chemical potential of Nb is at most its element's, and wherever it is lower, the vacancy costs less by as much.", "An element's sites are numbered in the order in which the structure lists them."], "structure": {"cell": {"a": 6.685, "c": 12.03}, "sites": [["Nb", "4c", 0, 0, 0], ["Nb", "16l", 0.1633, 0.6633, 0.1521], ["Ge", "4a", 0, 0, 0.25], ["Ge", "8h", 0.3656, 0.8656, 0]], "relaxed_in": "r²SCAN", "starting_structure": "a calculated one from the Materials Project"}, "values": {"formation_energy_with_its_atom_put_in_its_element_eV": 1.98, "the_same_with_no_atom_moved_eV": 2.67, "element_as": "bcc Nb (space group Im-3m)", "change_of_net_moment_muB": 0.0}, "ground_state": {"method": "r²SCAN", "program": "dft", "energy_above_hull_meV_per_atom": 0, "magnetic_order": "none"}, "notes_on_the_results": {"notes": ["Of the sites that DFT relaxed, the cheapest is Nb1.", "Relaxing moves the nearest atoms: 6 Ge by between 0.22 Å inwards and 0.01 Å outwards; 8 Nb by 0.05 Å outwards on average.", "A learned potential (PET-OMat) gave DFT its first guesses, and found no other low minimum by pushing the atoms around this vacancy. Also relaxed: Nb2, 0.53 eV higher (its largest move is Ge's 0.29 Å)."]}, "run_times": {"this_property": ["The learned potential PET-OMat, relaxations of a supercell with a vacancy (63 atoms, 2 defect positions): 29 s on 16 vCPUs (Intel Xeon).", "r²SCAN relaxation in a fixed cell, 3 runs (3×3×3 k-mesh): from 2.1 min (64 atoms, 3 steps) to 17 min (63 atoms, 5 steps) on 16 vCPUs (AMD EPYC), summing to 22 min.", "r²SCAN single point, 8 runs: from 6 s (16 atoms, 600 k-points) to 6.8 min (63 atoms, 3×3×3 k-mesh, spin-polarised) on 16 vCPUs (AMD EPYC), summing to 22 min.", "r²SCAN single point (16 atoms, 108 k-points): 8 s on 4 vCPUs (AMD EPYC).", "Together these used 12 vCPU-hours.", "Its runs, timed or not, include those on the perfect crystal, but not any shared ones behind its element's energy."]}}